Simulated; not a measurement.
{"formula": "Cu2CdGeSe2S2", "space_group": "Fmm2", "property": "band gap under pressure", "method": {"name": "r²SCAN, from cells of slightly less and more volume with the shape and atoms relaxed, at 0 K", "program": "our DFT code", "known_error": "In our tests of r²SCAN on nine mostly stiff crystals without moments, the gap's dE/d ln V was on average 1.0 eV from the measured one and its dE/dP 7 meV per GPa, though a soft crystal's error per GPa can be many times that."}, "notes": ["The remaining notes are on the crystal's structure and ground state.", "r²SCAN puts Cu's and Ag's filled d levels too high, so such a compound's gap is typically 0.6 to 1.1 eV too narrow, and can close."], "values": {"gap_slope_with_pressure_meV_per_GPa": 51.1, "gap_slope_with_log_volume_eV": -3.57, "least_direct_gap_slope_with_log_volume_eV": -3.57, "hydrostatic_bulk_modulus_GPa": 70.0}, "structure": {"cell": {"a": 7.944, "b": 7.976, "c": 10.792}, "sites": [["Cu", "8b", 0.25, 0.25, 0], ["Cd", "4a", 0, 0, 0.228], ["Ge", "4a", 0, 0, 0.7329], ["Se", "8c", 0, 0.2324, 0.8714], ["S", "8d", 0.2248, 0, 0.6024]], "relaxed_in": "r²SCAN", "starting_structure": "a calculated one from the Open Quantum Materials Database"}, "ground_state": {"method": "r²SCAN", "program": "our DFT code", "energy_above_hull_meV_per_atom": 16, "band_gap_eV": 0.48, "magnetic_order": "none"}, "repeats": [{"of": "a calculation under pressure", "report": ["This is VASP's calculation of the response to pressure, in r²SCAN, after the crystal was relaxed again.", "Under pressure: with 2% less and more volume (steps of 0.02 in ln V), and the shape and atoms relaxed, the pressure changes by +1.48 and −1.33 GPa, which is a bulk modulus of 70.2 GPa.", "The r²SCAN gap changes by +71 meV when squeezed and by −69 meV when stretched, so dE/d ln V is −3.48 eV and dE/dP is 49.5 meV per GPa.", "The gap stays direct, so the least direct gap has the same slope.", "To allow for noise, this repeat takes a kink 1.5 times as large as a first run would. It may leave a strained cell's shape less fully relaxed, and doesn't refine its search for the band edges."], "run_times": {"this_calculation": ["The learned potential PET-OMat, finite-difference Hessian to precondition DFT's relaxation, 4 runs (8 atoms): 9 to 11 s each on 4 vCPUs (AMD EPYC), summing to 42 s."]}}], "notes_on_the_results": {"notes": ["With 2% less and more volume (steps of 0.02 in ln V), and the shape and atoms relaxed, the pressure changes by +1.47 and −1.33 GPa, which is a bulk modulus of 70.0 GPa. Each 1% of volume changes a by 0.31%, b by 0.29% and c by 0.40%.", "The r²SCAN gap changes by +73 meV when squeezed and by −70 meV when stretched, so dE/d ln V is −3.57 eV and dE/dP is 51.1 meV per GPa.", "The gap stays direct, so the least direct gap has nearly the same slope."]}, "run_times": {"this_property": ["Our DFT code, r²SCAN relaxation in a fixed cell, 6 runs (8 atoms, 245 k-points): from 10 s (1 step) to 22 s (5 steps) on 16 vCPUs (AMD EPYC), summing to 94 s.", "Our DFT code, r²SCAN single point with band energies, 3 runs (8 atoms, 128 k-points): from 16 s to 20 s (both of those: bands at 50 k-points) on 4 vCPUs (AMD EPYC), summing to 53 s.", "Together these used 29 vCPU-minutes."]}}